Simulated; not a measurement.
{"formula": "Mg2ZnAl3", "space_group": "Cm", "property": "plasma frequency and Fermi velocity", "method": {"name": "r²SCAN", "program": "The DFT code and BoltzTraP2 26.3.1", "known_error": "In our tests on 28 metals, its plasma frequencies missed the measured ones by 13% in the median and were mostly too high, most of all in the magnets Fe and FeSn, at 1.7 and 2.6 times the measured."}, "notes": ["BoltzTraP2 interpolated the bands from 485 irreducible k-points. The sums over the Fermi surface are at 300 K, without spin–orbit coupling. The plasma frequency is Drude's, unscreened. All electrons are taken to have one mean free path λ, which isn't calculated. Correlations that make electrons heavier are left out."], "caution": "The crystal's structure or ground state is in some doubt; see the notes after the results.", "values": {"plasma_frequency_eV": 5.78, "rms_fermi_velocity_1e5_m_per_s": 10.4, "resistivity_times_mean_free_path_1e-16_ohm_m2": 16.2, "lowest_plasma_frequency_eV": 5.08, "highest_plasma_frequency_eV": 6.58, "resistivity_times_mean_free_path_along_best_axis_1e-16_ohm_m2": 12.5, "resistivity_times_mean_free_path_along_worst_axis_1e-16_ohm_m2": 20.3}, "structure": {"cell": {"a": 9.428, "b": 4.072, "c": 7.148, "beta": 124.62}, "sites": [["Mg", "2a", 0, 0, 0], ["Mg", "2a", 0.1497, 0, 0.6793], ["Zn", "2a", 0.433, 0, 0.6697], ["Al", "2a", 0.4124, 0, 0.2929], ["Al", "2a", 0.7244, 0, 0.0343], ["Al", "2a", 0.7526, 0, 0.4284]], "relaxed_in": "r²SCAN", "starting_structure": "a guess, made by putting other elements into a known structure and scaling its cell"}, "ground_state": {"method": "r²SCAN", "program": "dft", "energy_above_hull_meV_per_atom": 46, "magnetic_order": "none"}, "notes_on_the_results": {"notes": ["The plasma frequency is 6.58 eV along b, 5.57 at 14° from the normal to the ab plane and 5.08 at 14° from a, with a root mean square of 5.78. On their own k-mesh, these sums have 0.22 states per eV and atom at the Fermi level.", "The resistivity times λ is 12.5 × 10⁻¹⁶ Ω m² along b, 18.1 at 15° from c and 20.3 at 15° from the normal to the bc plane, with a harmonic mean of 16.2.", "The remaining notes are on the crystal's structure and ground state.", "The crystal's relaxation moved far from the starting structure.", "Another structure of this formula, one from Alexandria in space group R-3m, lies 22 meV per atom below the crystal."]}, "run_times": {"this_property": ["r²SCAN single point with band energies, 3 runs (6 atoms, 420 k-points): from 5 s (bands at 202 k-points) to 10 s (bands at 320 k-points) on 16 vCPUs, summing to 25 s.", "BoltzTraP2, band interpolation and Boltzmann transport, 2 runs (6 atoms, 5 bands): 9 s (202 irreducible k-points) and 12 s (485 irreducible k-points) on 4 vCPUs (AMD EPYC).", "Together these used 8.1 vCPU-minutes."]}}